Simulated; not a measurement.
{"formula": "Au5Sn", "space_group": "Cmmm", "property": "orbital make-up of the electronic states", "method": {"name": "r²SCAN, with Löwdin's projections of the states", "program": "our DFT code", "known_error": "In our tests on 61 crystals, our DFT code and VASP agreed within 0.05 eV on a centre and 1 point on a share nine times in ten, but another choice of orbitals often changes a share by 10 to 60% of itself, and typically moves a centre by 0.1 eV, or by 0.3 for an early metal's d and 0.7 for a metal's p."}, "notes": ["Our DFT code projects the states on free atoms' orbitals, made orthogonal by Löwdin's method, and our own script averages over energy, so counts and shares are approximate.", "A shell's centre is the mean energy of the middle 80% of its filled states, over all its element's atoms, and its marks are the means around their 10% and 90% points. Its count includes its share of the bonds, so a formally empty shell has one too.", "Energies are from the Fermi level, and states are counted down to −12 eV, or −17 for Sn 5s and Sn 5p. A shell may have gaps between its marks, so its centre is a mean and needn't be a level. Weight in a distant band can pull a mark far out, and the centre too.", "Densities of states are of both spins, and are converged to about 5%, except beside narrow peaks and in dips. Those at the Fermi level are averaged over about 0.1 eV, so beside a steep edge they take in its tail.", "These states are calculated without spin–orbit coupling, which would split Au 5d and Sn 5p."], "caution": "Some of these results are doubtful; see the notes after them.", "values": {"filled_shells": {"Au 5d": {"electrons_per_atom": 9.7, "centre_eV": -4.54, "lower_mark_eV": -6.4, "upper_mark_eV": -2.7}, "Sn 5s": {"electrons_per_atom": 1.7, "centre_eV": -7.4, "lower_mark_eV": -10.3, "upper_mark_eV": -1.2}, "Sn 5p": {"electrons_per_atom": 2.8, "centre_eV": -4.34, "lower_mark_eV": -7.5, "upper_mark_eV": -0.6}}, "states_at_the_fermi_level_per_eV_per_atom": 0.29, "mean_states_per_eV_per_atom_in_ranges_from_the_fermi_level": {"−1.5 to 0 eV": 0.34, "−0.3 to 0 eV": 0.29, "0 to 0.3 eV": 0.3, "0 to 1.5 eV": 0.3}, "shares_at_the_fermi_level_percent": {"Sn 5p": 27, "Au 5d": 24, "Sn 5s": 7, "the rest": 42}, "states_at_the_fermi_level_per_eV_per_atom_of_its_element": {"Au 5d": 0.084, "Sn 5s": 0.12, "Sn 5p": 0.47}}, "structure": {"cell": {"a": 4.275, "b": 12.351, "c": 4.195}, "sites": [["Au", "2a", 0, 0, 0], ["Au", "4i", 0, 0.3293, 0], ["Au", "4j", 0, 0.166, 0.5], ["Sn", "2c", 0.5, 0, 0.5]], "relaxed_in": "r²SCAN", "starting_structure": "a calculated one from the Alexandria database"}, "ground_state": {"method": "r²SCAN", "program": "our DFT code", "energy_above_hull_meV_per_atom": 60, "magnetic_order": "none"}, "notes_on_the_results": {"notes": ["Within 1.5 eV of the Fermi level the density of states, per eV and atom and averaged over about 0.1 eV, is highest (0.40) at −0.90 eV. Within 1.5 eV of the Fermi level it is lowest (0.28) at −1.40 eV.", "The rest of the states lies in shells that aren't named, such as most elements' outer s, or in no orbital, as between the atoms. At the Fermi level it is so large that the named shells are a poor description. Most metals' empty p shells aren't projected on, so their neighbours' counts and shares take in part of that weight.", "The remaining notes are on the crystal's structure and ground state.", "Another structure of this formula, a measured one (COD 1510571) in space group R32, lies 23 meV per atom below the crystal."]}, "run_times": {"this_property": ["Our DFT code, r²SCAN single point with density of states (6 atoms, 9×9×9 k-mesh, 16×16×16 k-mesh for the density of states): 27 s on 16 vCPUs (Intel Xeon)."]}}